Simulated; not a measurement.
{"formula": "SnSiP", "space_group": "Cmcm", "property": "orbital make-up of the electronic states", "method": {"name": "r²SCAN+rVV10, with Löwdin's projections of the states", "program": "our DFT code", "known_error": "In our tests on 61 crystals, our DFT code and VASP agreed within 0.05 eV on a centre and 1 point on a share nine times in ten, but another choice of orbitals often changes a share by 10 to 60% of itself, and typically moves a centre by 0.1 eV, or by 0.3 for an early metal's d and 0.7 for a metal's p."}, "notes": ["Our DFT code projects the states on free atoms' orbitals, made orthogonal by Löwdin's method, and our own script averages over energy, so counts and shares are approximate.", "A shell's centre is the mean energy of the middle 80% of its filled states, over all its element's atoms, and its marks are the means around their 10% and 90% points. Its count includes its share of the bonds, so a formally empty shell has one too.", "Energies are from the Fermi level, and states are counted down to −17 eV. A shell may have gaps between its marks, so its centre is a mean and needn't be a level. Weight in a distant band can pull a mark far out, and the centre too.", "Densities of states are of both spins, and are converged to about 5%, except beside narrow peaks and in dips. Those at the Fermi level are averaged over about 0.1 eV, so beside a steep edge they take in its tail.", "The rest of the states lies in shells that aren't named, such as most elements' outer s, or in no orbital, as between the atoms.", "These states are calculated without spin–orbit coupling, which would split Sn 5p."], "values": {"filled_shells": {"Sn 5s": {"electrons_per_atom": 1.7, "centre_eV": -6.76, "lower_mark_eV": -10.3, "upper_mark_eV": -1.6}, "Sn 5p": {"electrons_per_atom": 2.2, "centre_eV": -3.73, "lower_mark_eV": -9.5, "upper_mark_eV": -0.9}, "Si 3p": {"electrons_per_atom": 2.6, "centre_eV": -5.48, "lower_mark_eV": null, "upper_mark_eV": -2.3}, "P 3p": {"electrons_per_atom": 3.7, "centre_eV": -4.67, "lower_mark_eV": -8.7, "upper_mark_eV": -2.0}}, "states_at_the_fermi_level_per_eV_per_atom": 0.16, "mean_states_per_eV_per_atom_in_ranges_from_the_fermi_level": {"−1.5 to 0 eV": 0.22, "−0.3 to 0 eV": 0.15, "0 to 0.3 eV": 0.17, "0 to 1.5 eV": 0.43}, "shares_at_the_fermi_level_percent": {"Sn 5p": 42, "Si 3p": 22, "Sn 5s": 10, "P 3p": 6, "the rest": 20}, "states_at_the_fermi_level_per_eV_per_atom_of_its_element": {"Sn 5s": 0.048, "Sn 5p": 0.21, "Si 3p": 0.1, "P 3p": 0.031}}, "structure": {"cell": {"a": 3.484, "b": 18.958, "c": 4.129}, "sites": [["Sn", "4c", 0, 0.1958, 0.25], ["Si", "4c", 0, 0.4683, 0.25], ["P", "4c", 0, 0.8939, 0.25]], "relaxed_in": "r²SCAN+rVV10", "starting_structure": "a calculated one from the Alexandria database"}, "ground_state": {"method": "r²SCAN+rVV10", "program": "our DFT code", "energy_above_hull_meV_per_atom": 74, "magnetic_order": "none"}, "notes_on_the_results": {"notes": ["Part of Si 3p lies far down, among the s bands, which pull its lower mark down to −11.5 eV, so that isn't given as a value.", "Within 1.5 eV of the Fermi level the density of states, per eV and atom and averaged over about 0.1 eV, is highest (0.63) at +1.05 eV. Within 1.5 eV of the Fermi level it is lowest (0.15) at −0.20 eV."]}, "run_times": {"this_property": ["Our DFT code, r²SCAN+rVV10 single point with density of states (6 atoms, 900 k-points, 5,776-point k-mesh for the density of states): 25 s on 16 vCPUs (AMD EPYC)."]}}